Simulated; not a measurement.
{"formula": "Y3Rh2IrIn3", "space_group": "P-62m", "property": "relaxed structure and formation energy", "method": {"name": "r²SCAN", "program": "dft", "known_error": "On alloys and other crystals with few anions or none in our tests, it missed measured formation enthalpies by 0.05 eV per atom and volumes by 1.5% on average. Its competing phases and elements may have used any of our builds. Put on one zero, their energies agreed within 0.13 meV per atom in nine of ten, but about one magnetic run in fifty ended in another state."}, "notes": ["A learned potential took the relaxation's first steps, and DFT finished it. No distortion of lower symmetry was looked for, except any that an order of spins or orbitals brings, so the crystal may be unstable against one.", "The values with spin–orbit coupling rest on a further run, with no atom moved. All the others leave it out.", "The hull is built from a list of measured and predicted phases of these elements, in the same method. Most of those were relaxed by a learned potential and then loosely by DFT, which in a few left the potential's cell as it was.", "In our tests the cohesive energies of 22 transition metals missed by 0.4 eV per atom on average, and a compound carries its elements' errors in proportion.", "The states at the Fermi level are averaged over about 0.1 eV.", "The formation energy is relative to hcp Y (ferromagnetic in r²SCAN, unlike the real metal; the moments lower that metal by about 40 meV per Y atom), fcc Rh, fcc Ir and tetragonal In.", "Our list of phases has no other structure of this formula, so none was compared."], "values": {"formation_energy_eV_per_atom": -0.811, "energy_above_hull_meV_per_atom": 21, "cohesive_energy_eV_per_atom": 4.98, "band_gap_eV": 0.0, "states_at_fermi_level_per_eV_per_atom": 0.59, "unenhanced_sommerfeld_coefficient_mJ_per_K2_per_mol_of_atoms": 1.4, "density_g_per_cm3": 8.77, "volume_Å3_per_atom": 21.24, "magnetic_order": "none", "formation_energy_with_spin_orbit_eV_per_atom": -0.808, "band_gap_with_spin_orbit_eV": 0.0, "states_at_fermi_level_with_spin_orbit_per_eV_per_atom": 0.61, "dimensions_of_bonding": 3, "is_polar": false, "nearest_neighbours_Å": {"Ir–In": 2.76, "Rh–In": 2.81, "Y–Rh": 3.01}, "neighbours": {"Y": "4 Rh at 3.01 Å, 1 Ir at 3.02 Å and 6 In (2 at 3.21 and 4 at 3.30 Å)", "Rh": "3 In at 2.81 Å and 6 Y at 3.01 Å", "Ir": "6 In at 2.76 Å and 3 Y at 3.02 Å", "In": "2 Ir at 2.76 Å, 2 Rh at 2.81 Å, 6 Y (2 at 3.21 and 4 at 3.30 Å) and 2 In at 3.33 Å"}, "shortest_distances_of_other_pairs_Å": {"Y–Y": 3.93, "Rh–Rh": 3.96, "Ir–Ir": 3.96}, "lowest_mixture_of_other_formulas": [{"formula": "Y3RhIr2In3", "space_group": "P-62m", "share_of_atoms": 0.5, "formation_energy_eV_per_atom": -0.825, "structure_is_from": "OQMD"}, {"formula": "YRhIn", "space_group": "Pnma", "share_of_atoms": 0.5, "formation_energy_eV_per_atom": -0.839, "structure_is_by_analogy": true}], "energy_above_that_mixture_meV_per_atom": 21}, "structure": {"cell": {"a": 7.463, "c": 3.964}, "sites": [["Y", "3f", 0.4041, 0, 0], ["Rh", "2d", "1/3", "2/3", 0.5], ["Ir", "1a", 0, 0, 0], ["In", "3g", 0.7427, 0, 0.5]], "relaxed_in": "r²SCAN", "before_relaxation": {"source": "a calculated one from the Open Quantum Materials Database", "space_group": "P-62m", "cell": {"a": 7.51, "c": 3.974}, "sites": [["Y", "3f", 0.4037, 0, 0], ["Rh", "2d", "1/3", "2/3", 0.5], ["Ir", "1a", 0, 0, 0], ["In", "3g", 0.7415, 0, 0.5]]}}, "notes_on_the_results": {"notes": ["No lower state came from starting with parallel spins."]}, "run_times": {"relaxation_and_ground_state": ["The learned potential PET-MAD, first guess at the structure, which DFT may not use (9 atoms): 10 s on 4 vCPUs (AMD EPYC).", "r²SCAN single point, 5 runs (9 atoms): from 6 s (225 k-points, light settings) to 26 s (588 k-points) on 4 vCPUs (AMD EPYC), summing to 77 s.", "r²SCAN relaxation (9 atoms, 225 k-points, 6 steps): 28 s on 4 vCPUs (AMD EPYC).", "r²SCAN relaxation (9 atoms, 588 k-points, 5 steps): 17 s on 16 vCPUs (AMD EPYC).", "r²SCAN single point with band energies (9 atoms, 270 k-points, bands at 128 k-points): 13 s on 16 vCPUs (AMD EPYC).", "r²SCAN single point with density of states (9 atoms, 128 k-points, 1,024-point k-mesh for the density of states): 22 s on 4 vCPUs (AMD EPYC).", "r²SCAN+SOC single point with density of states (9 atoms, 128 k-points, 1,024-point k-mesh for the density of states): 28 s on 16 vCPUs (AMD EPYC).", "Together these used 25 vCPU-minutes."]}}